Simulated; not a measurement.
{"formula": "Sr3Ga4O9", "space_group": "P-1", "property": "point defect", "of": {"defect": "La on Sr's site", "site": ["Sr", "2i", 0.0587, 0.0521, 0.1889]}, "method": {"name": "HSE06 supercell at one k-point, with the atoms relaxed from where r²SCAN left them after a search in PBEsol, and corrected for its size, with r²SCAN's changes of energy in a larger supercell of 256 atoms", "program": "VASP 6.6.1, with our DFT code for the band gap and the permittivities, and pydefect 0.10.1 for the correction", "known_error": "Twenty donors' levels were 0.13 eV from measured ones on average, but the eight deeper than 0.1 eV were 0.3 off and the worst 1.2; those tests had no larger supercell and no relaxation in the hybrid."}, "notes": ["The remaining notes are on the crystal's structure and ground state.", "The gap in r²SCAN is typically 20 to 30% too narrow, by our tests."], "caution": "Some of these results are doubtful; see the notes after them.", "structure": {"cell": {"a": 6.752, "b": 8.037, "c": 9.721, "alpha": 85.1, "beta": 72.56, "gamma": 74.36}, "sites": [["Sr", "2i", 0.0587, 0.0521, 0.1889], ["Sr", "2i", 0.1855, 0.5684, 0.177], ["Sr", "2i", 0.3132, 0.2148, 0.4605], ["Ga", "2i", 0.2511, 0.7496, 0.4434], ["Ga", "2i", 0.3355, 0.5515, 0.7336], ["Ga", "2i", 0.3906, 0.1709, 0.8006], ["Ga", "2i", 0.4388, 0.8055, 0.919], ["O", "2i", 0.0195, 0.8168, 0.3761], ["O", "2i", 0.206, 0.3734, 0.7632], ["O", "2i", 0.2171, 0.7409, 0.6383], ["O", "2i", 0.2425, 0.0155, 0.8984], ["O", "2i", 0.292, 0.2423, 0.2027], ["O", "2i", 0.3016, 0.6359, 0.9123], ["O", "2i", 0.377, 0.5223, 0.371], ["O", "2i", 0.4104, 0.801, 0.1143], ["O", "2i", 0.4368, 0.8973, 0.3849]], "relaxed_in": "r²SCAN", "starting_structure": "a calculated one from the Materials Project"}, "values": {"host_band_gap_eV": 4.69, "stable_charges": null, "transition_levels": [{"charges": "+1/-1", "above_valence_band_eV": null, "below_conduction_band_eV": null}]}, "ground_state": {"method": "r²SCAN", "program": "our DFT code", "energy_above_hull_meV_per_atom": 0, "magnetic_order": "none"}, "notes_on_the_results": {"notes": ["Charges from +1 to −1 were calculated, in a supercell of 96 atoms whose images lie 11.8 Å apart. There, at one mean-value k-point, away from Γ, VASP relaxed 53 defect structures with PBEsol, and then, with r²SCAN, the best at each charge that the defect held. A relaxation stops, often at its first step in the second functional, once it is predicted to gain under 4 meV more in the first or 8 meV in the second, and that gain is counted. One that runs out of steps may have up to 50 meV left. The size correction (after Kumagai and Oba) uses a static permittivity of 8.3 to 10.1 by axis. Each of three sites of Sr had its own search through the charges. The numbers here are for the site Sr1, on which the defect costs least in r²SCAN, to within 0.05 eV, at a charge of −1.", "VASP then relaxed the perfect cell and two of the defect's structures in HSE06, on the same lattice. The perfect cell's atoms moved by up to 0.03 Å, which gained 0.06 eV, and the defect's structures were given the same moves beforehand. The valence-band top is the perfect cell's highest level, moved by r²SCAN's step from its k-point to the true top. The gap of 4.69 eV is HSE06's by our DFT code on r²SCAN's structure, plus the 0.05 eV by which relaxing widened it at the cell's k-point.", "The study in r²SCAN has these doubts. At a charge of −1, but for the move of the conduction-band bottom to HSE06's, electrons are bound hardly more deeply than in the perfect crystal, if at all, and may lie on the host. So that charge isn't counted. Whether a charge more negative than +1 is stable isn't known, since that turns on an energy that this method can't give. The hybrid started only from its structures, so a level beside a charge of −1 isn't settled here either.", "With r²SCAN, VASP also relaxed the states that are stable or nearly so in a larger supercell, of 256 atoms whose images lie 15.7 Å apart, and corrected them likewise. That changed their energies by +0.01 eV at +1 and 0.00 eV at −1. HSE06 wasn't run in that cell, and its energies at those charges are given the same changes.", "As the Fermi level rises through the gap, the defect's charge seems to go from +1 to −1. (+1/−1) isn't settled, and came out 4.55 eV above the valence-band top and 0.13 eV below the conduction-band bottom. It takes more than one electron at once, but there the charge 0 lies 0.07 eV higher by a hydrogen-like estimate, so near that a negative U isn't shown.", "Counting from the valence-band top, the study from r²SCAN's energies, in HSE06's gap of 4.64 eV on r²SCAN's structure, has (+1/−1) at 4.38 eV. Not all of that study's levels are settled.", "At a charge of +1, it has 6 O at 2.36 to 2.68 Å, where Sr had 6 O at 2.45 to 2.75 Å. At a charge of −1, it has 6 O at 2.28 to 2.60 Å, where Sr had 6 O at 2.45 to 2.75 Å, and one O atom has moved 1.4 Å off its site.", "The defect's own relaxation in HSE06 gained 0.01 eV at +1 and 0.03 eV at −1.", "Where La has a partly filled d or f shell, its levels are less sure, since its starting structures and spins come from semilocal functionals, and a hybrid too can misplace such a shell. At a charge of −1 the extra electrons spread widely from each of the search's usual starting structures that settled in PBEsol, whose conduction band lies too low. So four distorted starting structures were relaxed again at a k-point where that band lies 0.80 eV higher. The lowest structure that kept those electrons localised was relaxed in r²SCAN at the usual k-point, and kept them there too.", "The levels on the other sites are only for information, and are from r²SCAN's energies in the first supercell, counted from HSE06's valence-band top. On Sr3 it costs 0.07 eV more in mid-gap, and has (+1/−1) at 4.39 eV. On Sr2 it costs 0.06 eV more in mid-gap, and has (+1/−1) at 4.37 eV.", "This La has its usual valence at a charge of +1, so at −1 the last electrons may be trapped on the host's atoms beside it. Only the nearest neighbours are listed, so longer bonds may be left out. An element's sites are numbered in the order in which the structure lists them.", "HSE06 often makes so wide a gap too narrow, by a few tenths of an eV or, in the widest, by over 2 eV, so levels may lie further from one edge or both than is given, and one just inside the true gap may be missed."]}, "run_times": {"this_property": ["Our DFT code, r²SCAN single point (32 atoms, 24 k-points): 13 s on 4 vCPUs (Intel Xeon 6975P-C).", "Our DFT code, HSE06 single point with band energies (32 atoms, 12 k-points, bands at 7 k-points): 5.2 min on 16 vCPUs (AMD EPYC).", "Our DFT code, r²SCAN single point with band energies (32 atoms, 60 k-points, bands at 4 k-points): 36 s on 4 vCPUs (AMD EPYC 9R45).", "Our DFT code, r²SCAN DFPT Γ-point phonons, permittivity and Born charges with their ground state (32 atoms, 24 k-points, further k-points of its own for the field's response): 2.4 min on 16 vCPUs (AMD EPYC).", "pydefect, finite-size charge corrections, 60 runs: 2 to 4 s each on 4 vCPUs, summing to 2.4 min.", "Its runs, timed or not, include those on the perfect crystal, and the semilocal search for the defect's structures."]}}